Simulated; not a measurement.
{"formula": "NbN", "space_group": "Fm-3m", "property": "dilute substitutional solute", "of": {"solute": "O", "on_the_site_of": "N"}, "method": {"name": "r²SCAN supercell, relaxed in a fixed cell and corrected for its strain", "program": "dft", "known_error": "In pure non-magnetic metals, plain r²SCAN missed 22 measured heats of solution by 0.13 eV on average and up to 0.5, 32 changes of volume by 0.6 Å³ and up to 3.8, with transition metals' the worst, and 18 bindings with a vacancy by 0.07 eV and up to 0.2, and all three heats at saturation were 0.3 to 0.7 eV too high; no compound was checked."}, "notes": ["One atom of O took the place of one of N in a supercell of 54 atoms that repeats every 9.4 Å, and the atoms were relaxed in the fixed cell.", "No site between the atoms was calculated. Each relaxation kept its starting symmetry, so a lower form with less would have been missed. Zero-point motion and the entropy of vibrations are left out.", "The remaining notes are on the crystal's structure and ground state.", "A real form can lie above another if it is made at high pressure or temperature. DFT can also misrank two forms, as r²SCAN puts rutile above anatase, and hcp Co above bcc."], "caution": "The crystal's structure or ground state is in some doubt; see the notes after the results.", "structure": {"cell": {"a": 4.411}, "sites": [["Nb", "4a", 0, 0, 0], ["N", "4b", 0.5, 0.5, 0.5]], "relaxed_in": "r²SCAN", "starting_structure": "a measured one from the Crystallography Open Database"}, "values": {"replaces": "N", "heat_of_solution_from_its_element_eV": -3.33, "chemical_potential_of_the_replaced_atom_for_that_heat_from_its_element_eV": -1.78, "heat_of_solution_at_saturation_eV": 0.52, "change_of_volume_Å3_per_solute_atom": 3.1, "strongest_binding_with_a_neighbouring_vacancy_that_is_not_rare_at_that_chemical_potential_eV": null}, "ground_state": {"method": "r²SCAN", "program": "dft", "energy_above_hull_meV_per_atom": 231, "magnetic_order": "none"}, "notes_on_the_results": {"notes": ["With a vacancy of N at 3.12 Å, a check fails. The crystal itself has a lower form, into which the defect lets it relax. With the atom put back, the supercell of 54 atoms relaxes to 26 meV per atom under the crystal, or 1.39 eV in all. There Nb has moved furthest, by 0.23 Å, and to within 0.1 Å the space group is Imm2. The electrons or holes that it frees crowd the bands of so small a supercell, which can make its energy far too high. So any figure below for the binding energy is only as calculated, and doesn't count as a value.", "Its heat of solution on N is −3.33 eV, counted from O₂ molecules, so dissolving it gives off heat. That is for the growth of the host that favours the solute most, with a chemical potential, counted from the element at 0 K, of −1.78 eV for N, in equilibrium with solid Nb₂N from the Materials Project. At saturation the heat on N is 0.52 eV, with chemical potentials, counted from the elements at 0 K, of −3.85 eV for O and −1.78 eV for N, in equilibrium with solid Nb₂N from the Materials Project and solid Nb₂O₃ (structure by analogy). That heat depends on how stable solid Nb₂O₃ really is, for which only a predicted structure was used. The higher that is, the less dissolves there. The other elements' sites weren't calculated, and may be cheaper. The host lies 128 meV per atom above its competing phases, which set the chemical potentials. Its own atoms' are on average that much higher, and one element's may be several times that, which would shift the heats.", "Relaxing moves the nearest atoms: 6 Nb by 0.19 Å outwards on average. By the cell's stress and the host's bulk modulus, each atom of O would swell the crystal by 3.1 Å³, or 29% of a mean atom's volume. For the fixed cell's strain, 0.01 eV has been taken off its energy there. No moment was put on the solute.", "Its binding energy with a vacancy of N at 3.12 Å is −0.48 eV, so they repel. There the O, which is on N, moves 0.04 Å away from the empty site. With other neighbours it is −0.35 eV for Nb at 2.21 Å. Each is counted from the solute and the vacancy in cells of their own, with every cell corrected for its strain. A lone vacancy takes −1.14 eV on N and −0.74 eV on Nb, in the growth for which the heat of solution is given. A kind that takes over 0.3 eV more than the cheapest is rare, and its binding doesn't count.", "With a vacancy of Nb at 2.21 Å, a check fails. The crystal itself has a lower form, into which the defect lets it relax. With the atom put back, the supercell of 54 atoms relaxes to 21 meV per atom under the crystal, or 1.16 eV in all. There N has moved furthest, by 0.24 Å, and to within 0.1 Å the space group is I4mm. That bears on no value, but does on any figure above for that site or pair.", "The remaining notes are on the crystal's structure and ground state.", "The crystal lies 231 meV per atom above another structure of this formula, one built by analogy with a form of TaN, in space group P-62m.", "Another structure of this formula, one from the Materials Project in space group P-6m2, lies 225 meV per atom below the crystal."]}, "run_times": {"this_property": ["Choice of a supercell: 3 s on 16 vCPUs (AMD EPYC).", "r²SCAN single point, 5 runs: from 5 s (2 atoms, 18×18×18 k-mesh) to 57 s (53 atoms, 6×6×6 k-mesh) on 4 vCPUs, summing to 1.8 min.", "r²SCAN single point, 10 runs: from 15 s (54 atoms, 6×6×6 k-mesh) to 71 s (53 atoms, 6×6×6 k-mesh) on 16 vCPUs (AMD EPYC), summing to 6.3 min.", "r²SCAN relaxation in a fixed cell, 8 runs (3×3×3 k-mesh): from 13 s (54 atoms, 6 steps) to 52 s (53 atoms, 12 steps) on 16 vCPUs, summing to 3.9 min.", "r²SCAN relaxation in a fixed cell (53 atoms, 3×3×3 k-mesh, 8 steps): 3 s on one H100 GPU.", "r²SCAN relaxation in a fixed cell (54 atoms, 3×3×3 k-mesh, 4 steps): 23 s on 4 vCPUs (AMD EPYC 9R45).", "Together these used 2.9 vCPU-hours and 3 s of an H100.", "Its runs, timed or not, include those on the perfect crystal, but not any shared ones behind its elements' energies and its competing phases."]}}